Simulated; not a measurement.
{"formula": "ZnInAsSe", "space_group": "R3m", "property": "second-order optical susceptibility", "method": {"name": "r²SCAN perturbation theory to third order, for the electrons at low frequency with the ions held, on the structure from r²SCAN+rVV10", "program": "The DFT code, with our own scripts for the figures over directions", "known_error": "The error of these figures isn't known, since our tests against measurement counted no such run."}, "notes": ["The response has local fields but no excitons, and keeps r²SCAN's own gap, which is about 0.7 eV on its k-mesh, though a mesh can miss the band edges."], "caution": "Some of these results are doubtful; see the notes after them.", "structure": {"cell": {"a": 4.174, "c": 20.265}, "sites": [["Zn", "3a", 0, 0, 0], ["In", "3a", 0, 0, 0.4972], ["As", "3a", 0, 0, 0.1194], ["Se", "3a", 0, 0, 0.6281]], "relaxed_in": "r²SCAN+rVV10", "starting_structure": "a calculated one from the Alexandria database"}, "values": {"powder_d_pm_per_V": null, "largest_d_with_pump_and_harmonic_polarised_alike_pm_per_V": null}, "ground_state": {"method": "r²SCAN+rVV10", "program": "dft", "energy_above_hull_meV_per_atom": 49, "magnetic_order": "none"}, "notes_on_the_results": {"notes": ["This run failed a check, so its figures are only in these notes, as calculated, and aren't given as values. In r²SCAN+rVV10 the least direct gap is only 0.62 eV, under our limit of 0.7 eV, below which a response of third order depends strongly on the gap, and may not be converged.", "d = χ⁽²⁾/2 in pm/V, with x along a and z along c: d₃₃ = +112, d₂₂ = −36.3, d₃₁ = +14.0, and symmetry gives the rest.", "Kurtz and Perry's root mean square over orientations, as for a powder, is 59.0 pm/V. With the pump and its harmonic polarised alike, d reaches 112 pm/V, along c.", "The electrons' refractive index at low frequency is 3.032 for light polarised across c and 2.938 along it. Miller's ratio, the powder's d over the cube of the mean susceptibility of 8.01, is 0.115 pm/V. The run bounds its own numerical error at 0.24 pm/V in an entry of d.", "The remaining notes are on the crystal's structure and ground state.", "At its size, the gap in r²SCAN+rVV10 is typically 20 to 40% too narrow, by our tests, and can be under half the real one."]}, "run_times": {"this_property": ["r²SCAN DFPT Raman tensors and χ⁽²⁾ with their ground state (4 atoms, 6×6×6 k-mesh, 10×10×10 k-mesh for the density and further k-points of its own for the field's response): 3.6 min on 16 vCPUs (AMD EPYC)."]}}